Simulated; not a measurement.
{"formula": "Cs3Lu2Cl9", "space_group": "R-3c", "property": "Bader charges", "method": {"name": "r²SCAN+rVV10, with Bader's analysis of the density", "program": "our DFT code", "known_error": "In our tests on over 100 crystals, our DFT code's and VASP's mean charges of an element differed by 0.01 e in the median, and by about 0.3 e at most, in perchlorates, where our DFT code's match a calculation with all the electrons."}, "notes": ["A Bader charge is not an oxidation state: in a salt it's usually smaller, and in an alloy it also counts how the atoms share the space.", "Our own script averages the atoms' charges, and gives any maximum of the density on a bond between two like atoms of a non-metal or metalloid to those atoms.", "The remaining notes are on the crystal's structure and ground state.", "The gap of a halide in r²SCAN+rVV10 is typically 25 to 35% too narrow, by our tests."], "structure": {"cell": {"a": 12.796, "c": 18.019}, "sites": [["Cs", "18e", 0.3387, 0, 0.25], ["Lu", "12c", 0, 0, 0.1491], ["Cl", "18e", 0.8456, 0, 0.25], ["Cl", "36f", 0.0052, 0.1758, 0.4142]], "relaxed_in": "r²SCAN+rVV10", "starting_structure": "a calculated one from the Open Quantum Materials Database"}, "values": {"mean_charges_e": {"Cs": 0.88, "Lu": 2.1, "Cl": -0.76}, "mean_basin_volumes_Å3": {"Cs": 37.0, "Lu": 13.3, "Cl": 32.0}}, "ground_state": {"method": "r²SCAN+rVV10", "program": "our DFT code", "energy_above_hull_meV_per_atom": 0, "magnetic_order": "none"}, "run_times": {"this_property": ["Our DFT code, r²SCAN+rVV10 single point with Bader charges (28 atoms, 50 k-points): 25 s on 16 vCPUs (AMD EPYC)."]}}